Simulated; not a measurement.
{"formula": "Cu5F8", "space_group": "C2/m", "property": "phonon spectrum", "method": {"name": "harmonic phonons by finite displacements in r²SCAN", "program": "Our DFT code for the forces and phonopy 4.13 for the interpolation, with our own scripts for the force constants and sums", "known_error": "In our tests of r²SCAN, 11 of 136 crystals with a measured structure had an imaginary mode, and in 7 crystals whose lowest mode was at 20i to 73i cm⁻¹, VASP's lay within 9 cm⁻¹ of it."}, "notes": ["The force constants are from frozen waves at 6 distinct wavevectors, on a superlattice that is at least 11 Å across. The softest waves were calculated again with more k-points.", "The electrons are smeared by 0.15 eV, which weakens any anomaly that comes from the Fermi surface.", "The zone's boundary is listed only where a wave doubles the cell.", "The k-points can move a metal's low modes far: in our tests a denser mesh raised one by half in one metal, and made a large imaginary one real in another.", "The spectrum is that of this magnetic state, and weak moments that the real metal lacks could hide an instability.", "The dispersion's lines are in the reciprocal axes of the conventional cell, and run from Γ up to the wave that doubles the primitive cell. A point with * is interpolated, which is least sure for the lowest branches, and can make a real mode imaginary.", "A negative frequency is an imaginary one.", "Wavevectors q are in the reciprocal axes of the conventional cell.", "The remaining notes are on the crystal's structure and ground state.", "Without a U, r²SCAN can turn an insulating oxide or halide with moments into a metal.", "r²SCAN can give a metal moments that are too large, or that the real one lacks, and can choose the wrong order."], "caution": "Some of these results are doubtful; see the notes after them.", "structure": {"cell": {"a": 9.729, "b": 6.22, "c": 7.298, "beta": 130.4}, "sites": [["Cu", "2a", 0, 0, 0], ["Cu", "4h", 0, 0.2427, 0.5], ["Cu", "4i", 0.3086, 0, 0.0084], ["F", "4i", 0.1801, 0, 0.6611], ["F", "4i", 0.3388, 0, 0.3119], ["F", "8j", 0.0569, 0.2165, 0.8691]], "relaxed_in": "r²SCAN", "starting_structure": "a calculated one from the Alexandria database"}, "values": {"has_imaginary_modes": true, "most_imaginary_frequency_cm-1": -45, "most_imaginary_at": "q = (0, 0, 1/2)", "highest_frequency_cm-1": 456, "optical_frequencies_at_gamma_cm-1": [-34, 52, 70, 70, 73, 78, 96, 99, 102, 140, 150, 151, 155, 167, 167, 167, 190, 201, 225, 228, 230, 231, 261, 267, 294, 307, 315, 322, 328, 342, 353, 356, 395, 406, 436, 456], "frequencies_at_zone_boundary_cm-1": {"q = (0, 0, 1/2)": [-45, 28, 51, 51, 56, 65, 67, 70, 84, 104, 107, 117, 120, 132, 146, 163, 166, 170, 174, 205, 209, 217, 237, 243, 246, 248, 270, 291, 309, 310, 326, 328, 342, 345, 364, 382, 400, 436, 454], "q = (1/2, 1/2, 0)": [23, 24, 53, 63, 69, 70, 81, 86, 103, 106, 112, 113, 129, 135, 144, 154, 181, 184, 199, 200, 212, 212, 228, 238, 247, 250, 273, 282, 295, 296, 313, 323, 345, 348, 375, 379, 387, 445, 450], "q = (1, 0, 0)": [26, 39, 47, 54, 67, 70, 84, 87, 95, 96, 109, 116, 118, 120, 133, 143, 164, 174, 177, 193, 209, 220, 237, 246, 260, 269, 270, 271, 306, 311, 317, 328, 343, 344, 364, 380, 401, 443, 456], "q = (1, 0, 1/2)": [28, 42, 42, 51, 55, 66, 71, 84, 92, 93, 102, 105, 118, 128, 142, 165, 165, 171, 181, 189, 189, 203, 226, 230, 251, 270, 272, 274, 309, 319, 324, 325, 346, 346, 359, 400, 400, 445, 455], "q = (1/2, 1/2, 1/2)": [36, 44, 48, 60, 63, 69, 77, 84, 97, 111, 118, 123, 129, 138, 139, 148, 172, 177, 196, 197, 217, 226, 227, 235, 247, 255, 258, 290, 294, 298, 309, 328, 341, 350, 375, 384, 385, 446, 450]}, "dispersion_cm-1": {"(ζ, 0, 0)": {"ζ = 0": [-34, 0, 0, 0, 52, 70, 70, 73, 78, 96, 99, 102, 140, 150, 151, 155, 167, 167, 167, 190, 201, 225, 228, 230, 231, 261, 267, 294, 307, 315, 322, 327, 342, 353, 356, 395, 406, 435, 456], "ζ = 1/3*": [-37, 16, 36, 39, 61, 65, 71, 75, 78, 94, 103, 104, 136, 142, 143, 159, 168, 168, 174, 194, 196, 216, 227, 243, 247, 255, 266, 291, 310, 313, 318, 328, 342, 351, 358, 396, 400, 438, 456], "ζ = 1/2*": [-33, 22, 46, 50, 66, 66, 76, 76, 81, 89, 107, 108, 133, 137, 139, 154, 168, 168, 175, 195, 203, 212, 233, 248, 251, 257, 265, 287, 311, 313, 314, 328, 343, 348, 361, 392, 399, 440, 456], "ζ = 1": [26, 39, 47, 54, 67, 70, 84, 87, 95, 96, 109, 116, 118, 120, 133, 143, 164, 174, 177, 193, 209, 220, 237, 246, 260, 269, 270, 271, 306, 311, 317, 328, 343, 344, 364, 380, 401, 443, 456]}, "(0, ζ, 0)": {"ζ = 0": [-34, 0, 0, 0, 52, 70, 70, 73, 78, 96, 99, 102, 140, 150, 151, 155, 167, 167, 167, 190, 201, 225, 228, 230, 231, 261, 267, 294, 307, 315, 322, 327, 342, 353, 356, 395, 406, 435, 456], "ζ = 1/2*": [18, 43, 52, 60, 63, 78, 81, 93, 96, 104, 114, 116, 128, 141, 143, 150, 166, 188, 190, 202, 220, 222, 233, 233, 242, 247, 271, 291, 291, 295, 314, 324, 340, 358, 369, 374, 392, 446, 450], "ζ = 1": [26, 39, 47, 54, 67, 70, 84, 87, 95, 96, 109, 116, 118, 120, 133, 143, 164, 174, 177, 193, 209, 220, 237, 246, 260, 269, 270, 271, 306, 311, 317, 328, 343, 344, 364, 380, 401, 443, 456]}, "(0, 0, ζ)": {"ζ = 0": [-34, 0, 0, 0, 52, 70, 70, 73, 78, 96, 99, 102, 140, 150, 151, 155, 167, 167, 167, 190, 201, 225, 228, 230, 231, 261, 267, 294, 307, 315, 322, 327, 342, 353, 356, 395, 406, 435, 456], "ζ = 1/4*": [-42, 20, 35, 46, 53, 61, 68, 78, 85, 88, 106, 110, 128, 144, 151, 155, 168, 168, 172, 200, 201, 222, 226, 238, 243, 255, 269, 293, 311, 315, 316, 327, 342, 350, 359, 392, 401, 436, 455], "ζ = 1/2": [-45, 28, 51, 51, 56, 65, 67, 70, 84, 104, 107, 117, 120, 132, 146, 163, 166, 170, 174, 205, 209, 217, 237, 243, 246, 248, 270, 291, 309, 310, 326, 328, 342, 345, 364, 382, 400, 436, 454]}}, "density_of_states": {"bin_width_cm-1": 25, "percent_of_modes": [1, 5, 9, 8, 8, 6, 6, 6, 6, 8, 5, 4, 6, 6, 3, 5, 0, 3, 3], "percent_imaginary": 0.7}, "mean_frequency_cm-1": null, "zero_point_energy_meV_per_atom": null, "vibrational_entropy_J_per_K_mol_atoms": null, "isochoric_heat_capacity_J_per_K_mol_atoms": null}, "ground_state": {"method": "r²SCAN", "program": "our DFT code", "energy_above_hull_meV_per_atom": 122, "magnetic_order": "ferromagnetic"}, "notes_on_the_results": {"notes": ["There are imaginary modes at 2 of the 6 wavevectors that were calculated. The lowest calculated mode is 45i cm⁻¹ at q = (0, 0, 1/2). It has 96% of its kinetic energy on F. F moves furthest. So in r²SCAN the crystal would distort at 0 K, but that functional can invent such a mode in a magnetic metal. In our test it gave a stable ferromagnet (hcp Co) a mode of about 250i cm⁻¹ in two codes, where PBEsol has a real one at 266 cm⁻¹.", "The sums over the modes don't count as values, since they need every mode to be real. With every imaginary mode, which is 0.7% of all, taken as a real one of the same size, the sums over the zone give a mean frequency of 207 cm⁻¹, a zero-point energy of 38.6 meV per atom, and at 298 K an entropy of 31.8 and a heat capacity of 22.5 J/(K·mol of atoms). The lowest gap in the spectrum runs from 330 to 337 cm⁻¹.", "It's calculated as a metal, without LO–TO splitting, so if the real crystal has a gap, the top of each band of modes may be too low.", "The forces are those of its calculated ferromagnetic order at 0 K.", "The remaining notes are on the crystal's structure and ground state.", "Started from a learned potential's guess instead, DFT relaxes the crystal into another form, with space group C2/m and 11.73 Å³ per atom, which is 29 meV per atom lower, and which the energy above the hull doesn't count."]}, "run_times": {"this_property": ["Our DFT code, r²SCAN single point, 179 runs (spin-polarised): from 18 s (13 atoms, 256 k-points) to 5.5 min (26 atoms, 384 k-points) on 16 vCPUs (AMD EPYC), summing to 5.5 h.", "phonopy, phonon spectrum and thermal properties from given force constants (13 atoms): 3 s on 4 vCPUs (Intel Xeon).", "phonopy, phonon density of states from given force constants (13 atoms): 2 s on 4 vCPUs (Intel Xeon).", "phonopy, phonon dispersion from given force constants (13 atoms): 2 s on 4 vCPUs (Intel Xeon).", "Together these used 89 vCPU-hours."]}}